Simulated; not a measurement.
{"material": "amorphous Nb₂O₅ on SiGe₃", "family": "amorphous insulators on silicon, germanium and other cubic channels", "design": {"channel": "SiGe3", "host": "Nb", "guest": null, "share": 0.2, "nitrogen": 0}, "what": "one periodic stack of amorphous Nb₂O₅ and SiGe₃(001), with two interfaces", "formula": "Nb34Ge64O101Si24", "method": "A stack is periodic, with two abrupt interfaces on SiGe₃(001), and has no native oxide, interlayer, hydrogen or fixed charge. The insulator has just enough extra anions to take the electrons of the faces' cut bonds. The channel is an unstrained, ordered cell of eight atoms, and not a random alloy. The insulator was melted and quenched between the faces by the learned potential PET-MAD, with every mass set to 25 u, under restraints that keep the channel whole, its back bonds free of anions, the anions apart and the film unpolarised. Then r²SCAN relaxed it for up to about eight steps at one k-point, with the channel's inner planes held, and lined up the two sides by the potentials at their atoms. The insulator's edges are medians over 6 cells of the glass alone, which PET-MAD quenched and r²SCAN relaxed. They are from PBE0 with 1/ε∞ of exact exchange, in one snapshot of PET-MAD's zero-point and 300 K vibrations. The channel's edges are HSE06's at r²SCAN's lattice, with the valence edge raised as spin–orbit coupling raises r²SCAN's. The code is our DFT code, but for the channel's lattice and spin–orbit shift and the glass's ε∞, which are VASP's.", "check_against_measurements": {"summary": "This method failed its check, against internal photoemission from one group on 12 channels and photoemission from seven groups on silicon. Between channels, a change in the insulator's conduction edge over the channel's valence edge was 0.68 eV off (root mean square), where 0.5 was allowed and predicting no change gives 0.70. A change of insulator was 0.69 eV off for electrons, against 0.64, and 0.87 for holes, against 0.92. Without silica, both were about twice as far off as predicting no change. Against internal photoemission, the conduction edges of insulators other than silica lay 0.5 eV too low on silicon, on average, and 0.5 eV too high on germanium. Barriers for holes were 0.7 eV too high on average, and Al₂O₃'s and HfO₂'s on silicon 0.9 to 2.3 eV too high. Nine of the alloy channels weren't compared, SiGe among them. The channel's gap, which the barrier for electrons subtracts, is unchecked, as are the density, the permittivity and the bonds.", "properties": {}}, "caveats": ["The potential feels no long-range field, and it sets where the ions near the interface end up, and so the interface's dipole. Melting eight pairs again in r²SCAN moved their mean barriers by up to 0.7 eV, and the standard errors leave that out.", "A stack has a gap if r²SCAN gives it over 0.3 eV at its one k-point. The others are averaged in, and the mean is unsound if they are the majority.", "By our own rule, a cell is partly crystallised if its cations' strongest Bragg peak is over half a perfect crystal's. Glassy ones have 0.15 to 0.4 of it, and some lie between.", "The hybrid's gaps of these glasses can miss those of real films by about 2 eV either way. Silica's is 9.9 eV against a measured 8.9 (Afanas'ev and Stesmans, 2000)."], "this_stack": {"electron_barrier_ev": 0.482, "hole_barrier_ev": 3.969, "r2scan_gap_at_one_k_point_ev": 0.397}, "mean_of_all_stacks": {"electron_barrier_ev": null, "hole_barrier_ev": null, "percent_with_a_gap": 30.0}, "partly_crystallised": false, "strongest_bragg_peak_of_the_cations": 0.259, "mean_atom_of_the_channel_faces": {"bonds_to_insulator_anions": 2.125, "bonds_to_insulator_cations": 0.0, "bonds_along_the_face": 0.0, "share_with_under_four_bonds": 0.0}, "largest_force_left_ev_angstrom": 0.06, "quench_ps": 13.8, "structure_from_learned_potential": {"lattice_angstrom": [[11.229, 0.0, 0.0], [0.0, 11.229, 0.0], [0.0, 0.0, 37.74]], "sites_fractional": [["Ge", 0.009, 0.0305, 0.3711], ["Ge", 0.2327, 0.2278, 0.374], ["Ge", 0.9793, 0.4775, 0.3722], ["Ge", 0.2693, 0.7782, 0.3707], ["Ge", 0.4899, 0.9731, 0.367], ["Ge", 0.7752, 0.2648, 0.3676], ["Ge", 0.5315, 0.5238, 0.3696], ["Ge", 0.7237, 0.7483, 0.3689], ["Ge", 0.3734, 0.1229, 0.3353], ["Ge", 0.3715, 0.6225, 0.3363], ["Ge", 0.8799, 0.1294, 0.3292], ["Ge", 0.8731, 0.6275, 0.3366], ["Si", 0.1304, 0.3765, 0.3369], ["Si", 0.1235, 0.8848, 0.3359], ["Si", 0.6331, 0.3795, 0.3333], ["Si", 0.6223, 0.873, 0.3277], ["Si", 0.2483, 0.0004, 0.2981], ["Si", 0.2489, 0.4984, 0.2994], ["Si", 0.7507, 0.0009, 0.2964], ["Si", 0.7531, 0.5027, 0.2976], ["Ge", 0.0091, 0.2582, 0.2966], ["Ge", 0.0024, 0.7531, 0.2998], ["Ge", 0.5016, 0.2525, 0.2992], ["Ge", 0.4944, 0.7444, 0.2961], ["Ge", 0.1264, 0.1236, 0.2603], ["Ge", 0.3736, 0.3764, 0.2603], ["Ge", 0.1264, 0.6236, 0.2603], ["Ge", 0.3736, 0.8764, 0.2603], ["Ge", 0.6264, 0.1236, 0.2603], ["Ge", 0.8736, 0.3764, 0.2603], ["Ge", 0.6264, 0.6236, 0.2603], ["Ge", 0.8736, 0.8764, 0.2603], ["Ge", 0.0014, 0.9986, 0.2223], ["Ge", 0.2486, 0.2514, 0.2223], ["Ge", 0.0014, 0.4986, 0.2223], ["Ge", 0.2486, 0.7514, 0.2223], ["Ge", 0.5014, 0.9986, 0.2223], ["Ge", 0.7486, 0.2514, 0.2223], ["Ge", 0.5014, 0.4986, 0.2223], ["Ge", 0.7486, 0.7514, 0.2223], ["Ge", 0.3736, 0.1236, 0.1851], ["Ge", 0.3736, 0.6236, 0.1851], ["Ge", 0.8736, 0.1236, 0.1851], ["Ge", 0.8736, 0.6236, 0.1851], ["Si", 0.1264, 0.3764, 0.1851], ["Si", 0.1264, 0.8764, 0.1851], ["Si", 0.6264, 0.3764, 0.1851], ["Si", 0.6264, 0.8764, 0.1851], ["Si", 0.2486, 0.9986, 0.1488], ["Si", 0.2486, 0.4986, 0.1488], ["Si", 0.7486, 0.9986, 0.1488], ["Si", 0.7486, 0.4986, 0.1488], ["Ge", 0.0014, 0.2514, 0.1488], ["Ge", 0.0014, 0.7514, 0.1488], ["Ge", 0.5014, 0.2514, 0.1488], ["Ge", 0.5014, 0.7514, 0.1488], ["Ge", 0.1264, 0.1236, 0.1116], ["Ge", 0.3736, 0.3764, 0.1116], ["Ge", 0.1264, 0.6236, 0.1116], ["Ge", 0.3736, 0.8764, 0.1116], ["Ge", 0.6264, 0.1236, 0.1116], ["Ge", 0.8736, 0.3764, 0.1116], ["Ge", 0.6264, 0.6236, 0.1116], ["Ge", 0.8736, 0.8764, 0.1116], ["Ge", 0.0022, 0.9952, 0.0723], ["Ge", 0.2529, 0.2505, 0.0728], ["Ge", 0.0005, 0.4979, 0.073], ["Ge", 0.2534, 0.7484, 0.0718], ["Ge", 0.5046, 0.9921, 0.0728], ["Ge", 0.7565, 0.2499, 0.0734], ["Ge", 0.5042, 0.4928, 0.0735], ["Ge", 0.7499, 0.7537, 0.0735], ["Ge", 0.3719, 0.1092, 0.0364], ["Ge", 0.3737, 0.6077, 0.0345], ["Ge", 0.8834, 0.1288, 0.0346], ["Ge", 0.8553, 0.6116, 0.0373], ["Si", 0.1409, 0.3883, 0.037], ["Si", 0.1234, 0.8698, 0.0344], ["Si", 0.6391, 0.3774, 0.0369], ["Si", 0.6361, 0.8797, 0.0339], ["Si", 0.2281, 0.0091, 0.9984], ["Si", 0.2092, 0.5487, 0.9916], ["Si", 0.7403, 0.0296, 0.9982], ["Si", 0.7223, 0.4979, 0.9897], ["Ge", 0.0435, 0.2364, 0.0001], ["Ge", 0.9896, 0.7345, 0.9997], ["Ge", 0.5233, 0.2256, 0.0054], ["Ge", 0.5382, 0.7158, 0.0011], ["Nb", 0.9144, 0.7012, 0.5958], ["O", 0.9173, 0.1846, 0.7661], ["Nb", 0.6316, 0.4208, 0.9105], ["O", 0.3933, 0.2079, 0.8492], ["O", 0.5008, 0.4508, 0.4099], ["O", 0.7122, 0.25, 0.5017], ["O", 0.2769, 0.9833, 0.8853], ["O", 0.0557, 0.6725, 0.8387], ["O", 0.4259, 0.3954, 0.5456], ["O", 0.6311, 0.1193, 0.9827], ["O", 0.0722, 0.5973, 0.9897], ["O", 0.7201, 0.0206, 0.4671], ["O", 0.9964, 0.4252, 0.7406], ["Nb", 0.8963, 0.9054, 0.9186], ["Nb", 0.6135, 0.7602, 0.9049], ["Nb", 0.4169, 0.0848, 0.8811], ["Nb", 0.326, 0.8354, 0.8538], ["O", 0.0284, 0.5326, 0.414], ["O", 0.6267, 0.6373, 0.3854], ["O", 0.7939, 0.0164, 0.8947], ["O", 0.0573, 0.5464, 0.915], ["O", 0.5998, 0.5888, 0.9057], ["Nb", 0.3313, 0.459, 0.7634], ["O", 0.9782, 0.6852, 0.7095], ["Nb", 0.6645, 0.0821, 0.923], ["O", 0.7554, 0.7787, 0.7374], ["O", 0.4385, 0.5705, 0.7378], ["O", 0.98, 0.8551, 0.8738], ["Nb", 0.6315, 0.9452, 0.8304], ["O", 0.6895, 0.3716, 0.8605], ["O", 0.1947, 0.4895, 0.5449], ["O", 0.3003, 0.6889, 0.5439], ["O", 0.2826, 0.4892, 0.4664], ["O", 0.8214, 0.5752, 0.5801], ["Nb", 0.0914, 0.0114, 0.8643], ["Nb", 0.864, 0.048, 0.7898], ["O", 0.5342, 0.168, 0.5318], ["O", 0.121, 0.1268, 0.3882], ["O", 0.7288, 0.0289, 0.7454], ["O", 0.6381, 0.428, 0.9601], ["O", 0.904, 0.3979, 0.8118], ["Nb", 0.929, 0.7651, 0.7517], ["O", 0.8055, 0.4803, 0.9097], ["O", 0.2299, 0.4345, 0.9656], ["O", 0.669, 0.6344, 0.9869], ["O", 0.6081, 0.8565, 0.6034], ["Nb", 0.325, 0.7885, 0.941], ["O", 0.6578, 0.3897, 0.5625], ["O", 0.1065, 0.4912, 0.6728], ["O", 0.1578, 0.3026, 0.7934], ["O", 0.0092, 0.2951, 0.9571], ["Nb", 0.7428, 0.009, 0.4191], ["O", 0.9135, 0.0062, 0.4073], ["O", 0.0269, 0.6954, 0.5575], ["O", 0.1212, 0.6445, 0.4804], ["O", 0.4857, 0.7447, 0.9564], ["O", 0.8932, 0.6866, 0.7918], ["O", 0.168, 0.8849, 0.8369], ["O", 0.8182, 0.5931, 0.8503], ["O", 0.9531, 0.8098, 0.9581], ["O", 0.4776, 0.3696, 0.902], ["O", 0.8024, 0.0094, 0.9591], ["O", 0.8746, 0.3703, 0.3862], ["O", 0.7516, 0.8412, 0.4053], ["O", 0.2874, 0.3621, 0.7313], ["O", 0.1918, 0.4301, 0.8595], ["O", 0.5804, 0.9039, 0.7853], ["O", 0.2649, 0.6715, 0.97], ["O", 0.7838, 0.7129, 0.6411], ["Nb", 0.8408, 0.4273, 0.858], ["Nb", 0.69, 0.8739, 0.5581], ["O", 0.477, 0.3312, 0.4745], ["O", 0.5222, 0.6818, 0.6653], ["O", 0.1585, 0.1616, 0.8515], ["Nb", 0.4186, 0.6928, 0.7047], ["O", 0.7983, 0.8713, 0.8236], ["O", 0.4299, 0.7972, 0.8965], ["O", 0.2082, 0.7311, 0.4119], ["O", 0.8571, 0.4744, 0.9741], ["O", 0.3715, 0.3799, 0.8057], ["O", 0.8528, 0.8454, 0.5851], ["Nb", 0.9995, 0.3307, 0.776], ["O", 0.3204, 0.5283, 0.9119], ["O", 0.9313, 0.9304, 0.7592], ["O", 0.2603, 0.702, 0.6899], ["O", 0.955, 0.3459, 0.8864], ["O", 0.485, 0.0969, 0.9259], ["O", 0.2868, 0.9319, 0.965], ["O", 0.6287, 0.5057, 0.507], ["Nb", 0.1761, 0.582, 0.433], ["O", 0.974, 0.0455, 0.8279], ["O", 0.3044, 0.2613, 0.415], ["Nb", 0.6451, 0.7871, 0.6473], ["O", 0.6513, 0.9027, 0.6822], ["O", 0.6108, 0.7983, 0.8566], ["Nb", 0.1987, 0.583, 0.8865], ["Nb", 0.0992, 0.6408, 0.6761], ["O", 0.0354, 0.6956, 0.6323], ["Nb", 0.1793, 0.7094, 0.8024], ["O", 0.3817, 0.8764, 0.3855], ["Nb", 0.3801, 0.3896, 0.4391], ["Nb", 0.3458, 0.3549, 0.9349], ["O", 0.4409, 0.9555, 0.8407], ["Nb", 0.2511, 0.2985, 0.836], ["O", 0.6303, 0.8959, 0.9312], ["Nb", 0.952, 0.4293, 0.9328], ["O", 0.1419, 0.1169, 0.9857], ["O", 0.2674, 0.4959, 0.4012], ["O", 0.4725, 0.8291, 0.7244], ["O", 0.5791, 0.008, 0.4035], ["O", 0.1, 0.779, 0.7652], ["Nb", 0.8898, 0.7416, 0.8448], ["O", 0.2064, 0.565, 0.7778], ["O", 0.7986, 0.7696, 0.8962], ["O", 0.4367, 0.2933, 0.9716], ["O", 0.2833, 0.2336, 0.9111], ["O", 0.7125, 0.7294, 0.5371], ["O", 0.7761, 0.0262, 0.5461], ["O", 0.5841, 0.9368, 0.5263], ["Nb", 0.6737, 0.0924, 0.5128], ["Nb", 0.5652, 0.3331, 0.522], ["O", 0.722, 0.0829, 0.8137], ["O", 0.5282, 0.6035, 0.5727], ["O", 0.3228, 0.5262, 0.6109], ["Nb", 0.1528, 0.6347, 0.5293], ["O", 0.0311, 0.0168, 0.9111], ["O", 0.3256, 0.7937, 0.8022], ["Nb", 0.3627, 0.5363, 0.5673], ["O", 0.7384, 0.173, 0.4035], ["O", 0.2872, 0.6574, 0.8481], ["O", 0.6926, 0.2404, 0.9192], ["Nb", 0.6449, 0.8981, 0.7363], ["O", 0.2126, 0.756, 0.9032], ["O", 0.5907, 0.0592, 0.8717], ["Nb", 0.6693, 0.5554, 0.5515]]}, "structure_after_r2scan": {"lattice_angstrom": [[11.229, 0.0, 0.0], [0.0, 11.229, 0.0], [0.0, 0.0, 37.74]], "sites_fractional": [["Ge", 0.0069, 0.0299, 0.3709], ["Ge", 0.2267, 0.2262, 0.3728], ["Ge", 0.9756, 0.4775, 0.3712], ["Ge", 0.2708, 0.7813, 0.3702], ["Ge", 0.4885, 0.9735, 0.3664], ["Ge", 0.7744, 0.2658, 0.3681], ["Ge", 0.5312, 0.5255, 0.3695], ["Ge", 0.7202, 0.7481, 0.369], ["Ge", 0.3722, 0.1239, 0.3356], ["Ge", 0.3702, 0.6223, 0.3368], ["Ge", 0.8765, 0.1288, 0.3295], ["Ge", 0.8707, 0.629, 0.3369], ["Si", 0.1282, 0.3774, 0.337], ["Si", 0.1232, 0.8852, 0.3362], ["Si", 0.6321, 0.3801, 0.3342], ["Si", 0.621, 0.8728, 0.3278], ["Si", 0.2483, 0.0007, 0.2979], ["Si", 0.2486, 0.4982, 0.2989], ["Si", 0.7494, 0.9997, 0.2961], ["Si", 0.7524, 0.5025, 0.2976], ["Ge", 0.008, 0.2574, 0.2965], ["Ge", 0.0023, 0.7529, 0.2994], ["Ge", 0.5017, 0.2529, 0.2989], ["Ge", 0.4938, 0.7438, 0.2959], ["Ge", 0.1264, 0.1236, 0.2603], ["Ge", 0.3736, 0.3764, 0.2603], ["Ge", 0.1264, 0.6236, 0.2603], ["Ge", 0.3736, 0.8764, 0.2603], ["Ge", 0.6264, 0.1236, 0.2603], ["Ge", 0.8736, 0.3764, 0.2603], ["Ge", 0.6264, 0.6236, 0.2603], ["Ge", 0.8736, 0.8764, 0.2603], ["Ge", 0.0014, 0.9986, 0.2223], ["Ge", 0.2486, 0.2514, 0.2223], ["Ge", 0.0014, 0.4986, 0.2223], ["Ge", 0.2486, 0.7514, 0.2223], ["Ge", 0.5014, 0.9986, 0.2223], ["Ge", 0.7486, 0.2514, 0.2223], ["Ge", 0.5014, 0.4986, 0.2223], ["Ge", 0.7486, 0.7514, 0.2223], ["Ge", 0.3736, 0.1236, 0.1851], ["Ge", 0.3736, 0.6236, 0.1851], ["Ge", 0.8736, 0.1236, 0.1851], ["Ge", 0.8736, 0.6236, 0.1851], ["Si", 0.1264, 0.3764, 0.1851], ["Si", 0.1264, 0.8764, 0.1851], ["Si", 0.6264, 0.3764, 0.1851], ["Si", 0.6264, 0.8764, 0.1851], ["Si", 0.2486, 0.9986, 0.1488], ["Si", 0.2486, 0.4986, 0.1488], ["Si", 0.7486, 0.9986, 0.1488], ["Si", 0.7486, 0.4986, 0.1488], ["Ge", 0.0014, 0.2514, 0.1488], ["Ge", 0.0014, 0.7514, 0.1488], ["Ge", 0.5014, 0.2514, 0.1488], ["Ge", 0.5014, 0.7514, 0.1488], ["Ge", 0.1264, 0.1236, 0.1116], ["Ge", 0.3736, 0.3764, 0.1116], ["Ge", 0.1264, 0.6236, 0.1116], ["Ge", 0.3736, 0.8764, 0.1116], ["Ge", 0.6264, 0.1236, 0.1116], ["Ge", 0.8736, 0.3764, 0.1116], ["Ge", 0.6264, 0.6236, 0.1116], ["Ge", 0.8736, 0.8764, 0.1116], ["Ge", 0.9998, 0.9964, 0.073], ["Ge", 0.2508, 0.2514, 0.0731], ["Ge", 0.9979, 0.4997, 0.0736], ["Ge", 0.2523, 0.7486, 0.0722], ["Ge", 0.5031, 0.9934, 0.0733], ["Ge", 0.7542, 0.2504, 0.0741], ["Ge", 0.501, 0.4943, 0.0734], ["Ge", 0.7485, 0.754, 0.0738], ["Ge", 0.3674, 0.1084, 0.0369], ["Ge", 0.3699, 0.6099, 0.034], ["Ge", 0.8778, 0.127, 0.0349], ["Ge", 0.8533, 0.612, 0.0374], ["Si", 0.1344, 0.3876, 0.0371], ["Si", 0.1195, 0.8691, 0.0355], ["Si", 0.6348, 0.3758, 0.0375], ["Si", 0.633, 0.8798, 0.0341], ["Si", 0.2219, 0.0078, 0.0003], ["Si", 0.2046, 0.5421, 0.9943], ["Si", 0.7335, 0.0292, 0.9991], ["Si", 0.7222, 0.502, 0.9935], ["Ge", 0.0368, 0.2338, 0.002], ["Ge", 0.987, 0.7356, 0.0008], ["Ge", 0.5174, 0.2257, 0.0072], ["Ge", 0.5327, 0.7187, 0.0023], ["Nb", 0.8886, 0.6939, 0.5928], ["O", 0.8988, 0.176, 0.7657], ["Nb", 0.6237, 0.4219, 0.9136], ["O", 0.3793, 0.2112, 0.8508], ["O", 0.4961, 0.4518, 0.4098], ["O", 0.6912, 0.2468, 0.5065], ["O", 0.26, 0.9839, 0.8849], ["O", 0.0439, 0.6681, 0.8382], ["O", 0.3974, 0.3855, 0.5471], ["O", 0.6235, 0.1182, 0.984], ["O", 0.0694, 0.5982, 0.9914], ["O", 0.7144, 0.0205, 0.4677], ["O", 0.9539, 0.4294, 0.741], ["Nb", 0.881, 0.9019, 0.9192], ["Nb", 0.5967, 0.7597, 0.9065], ["Nb", 0.4002, 0.0879, 0.883], ["Nb", 0.3112, 0.8346, 0.8539], ["O", 0.0244, 0.5373, 0.4127], ["O", 0.622, 0.64, 0.3869], ["O", 0.7801, 0.0137, 0.8949], ["O", 0.0504, 0.5397, 0.9145], ["O", 0.591, 0.5889, 0.9079], ["Nb", 0.2875, 0.4297, 0.7582], ["O", 0.9635, 0.6806, 0.7095], ["Nb", 0.6525, 0.081, 0.9238], ["O", 0.7365, 0.7677, 0.7397], ["O", 0.4005, 0.5327, 0.732], ["O", 0.967, 0.8522, 0.8737], ["Nb", 0.6122, 0.9428, 0.8311], ["O", 0.6758, 0.3713, 0.8626], ["O", 0.1692, 0.4871, 0.5423], ["O", 0.2768, 0.6861, 0.5449], ["O", 0.2743, 0.4956, 0.4655], ["O", 0.7963, 0.5659, 0.579], ["Nb", 0.0766, 0.0093, 0.8632], ["Nb", 0.8458, 0.0392, 0.789], ["O", 0.5028, 0.1587, 0.5266], ["O", 0.115, 0.1289, 0.3887], ["O", 0.7078, 0.0116, 0.7456], ["O", 0.6378, 0.4291, 0.9623], ["O", 0.8832, 0.3838, 0.8128], ["Nb", 0.9127, 0.7559, 0.7518], ["O", 0.7968, 0.4742, 0.9113], ["O", 0.2231, 0.4304, 0.9662], ["O", 0.659, 0.6342, 0.9874], ["O", 0.5793, 0.8548, 0.6034], ["Nb", 0.3153, 0.7861, 0.9425], ["O", 0.6243, 0.3827, 0.564], ["O", 0.0738, 0.4809, 0.6726], ["O", 0.1341, 0.3259, 0.7909], ["O", 0.9984, 0.2885, 0.9582], ["Nb", 0.7413, 0.0103, 0.4188], ["O", 0.9115, 0.0049, 0.4074], ["O", 0.0024, 0.6907, 0.5554], ["O", 0.1084, 0.6486, 0.4788], ["O", 0.4762, 0.7446, 0.957], ["O", 0.8788, 0.6802, 0.7926], ["O", 0.1527, 0.8802, 0.8374], ["O", 0.8124, 0.5893, 0.8528], ["O", 0.9449, 0.8109, 0.9582], ["O", 0.4694, 0.3683, 0.9048], ["O", 0.7932, 0.009, 0.9595], ["O", 0.8765, 0.3679, 0.387], ["O", 0.7479, 0.8429, 0.4054], ["O", 0.2322, 0.3399, 0.7257], ["O", 0.1933, 0.4251, 0.8578], ["O", 0.5611, 0.8956, 0.7869], ["O", 0.2572, 0.6674, 0.9698], ["O", 0.7524, 0.7041, 0.6398], ["Nb", 0.8279, 0.4218, 0.8593], ["Nb", 0.6612, 0.8698, 0.5576], ["O", 0.4581, 0.3326, 0.4745], ["O", 0.4964, 0.6665, 0.6637], ["O", 0.1447, 0.1595, 0.8472], ["Nb", 0.3925, 0.6672, 0.7029], ["O", 0.7832, 0.8671, 0.8238], ["O", 0.4179, 0.7989, 0.8971], ["O", 0.2079, 0.7346, 0.4115], ["O", 0.8539, 0.4741, 0.9746], ["O", 0.3544, 0.3447, 0.7967], ["O", 0.8244, 0.8385, 0.5849], ["Nb", 0.9726, 0.3287, 0.7743], ["O", 0.3077, 0.5225, 0.9118], ["O", 0.9115, 0.9221, 0.7584], ["O", 0.2346, 0.6876, 0.6884], ["O", 0.9429, 0.3402, 0.8872], ["O", 0.4746, 0.0889, 0.9276], ["O", 0.278, 0.9294, 0.9666], ["O", 0.6008, 0.4988, 0.5078], ["Nb", 0.1705, 0.5871, 0.4317], ["O", 0.9573, 0.0393, 0.8271], ["O", 0.297, 0.2637, 0.414], ["Nb", 0.6149, 0.7773, 0.646], ["O", 0.621, 0.8853, 0.6836], ["O", 0.5983, 0.7976, 0.8579], ["Nb", 0.1886, 0.5813, 0.8868], ["Nb", 0.074, 0.6313, 0.6735], ["O", 0.0044, 0.6852, 0.6308], ["Nb", 0.1679, 0.7044, 0.802], ["O", 0.3847, 0.875, 0.3864], ["Nb", 0.3684, 0.395, 0.4366], ["Nb", 0.3359, 0.3475, 0.9362], ["O", 0.4253, 0.9558, 0.8419], ["Nb", 0.2386, 0.2937, 0.8327], ["O", 0.624, 0.8916, 0.9329], ["Nb", 0.9446, 0.423, 0.9342], ["O", 0.1366, 0.1159, 0.9873], ["O", 0.2627, 0.4979, 0.4003], ["O", 0.4519, 0.7922, 0.7272], ["O", 0.5793, 0.0129, 0.4025], ["O", 0.0811, 0.7767, 0.7668], ["Nb", 0.877, 0.7398, 0.8451], ["O", 0.1942, 0.563, 0.7766], ["O", 0.7874, 0.7685, 0.897], ["O", 0.4308, 0.2921, 0.9725], ["O", 0.2798, 0.2189, 0.9133], ["O", 0.6807, 0.7235, 0.5385], ["O", 0.7496, 0.0209, 0.5464], ["O", 0.5596, 0.9336, 0.5251], ["Nb", 0.6536, 0.0871, 0.5113], ["Nb", 0.5324, 0.3242, 0.5216], ["O", 0.7042, 0.0765, 0.813], ["O", 0.4987, 0.5944, 0.5743], ["O", 0.2855, 0.524, 0.6104], ["Nb", 0.1321, 0.6345, 0.5274], ["O", 0.0166, 0.0176, 0.9092], ["O", 0.3111, 0.7951, 0.8024], ["Nb", 0.3343, 0.5306, 0.5674], ["O", 0.74, 0.1753, 0.4048], ["O", 0.2759, 0.6568, 0.8476], ["O", 0.6825, 0.2377, 0.9206], ["Nb", 0.6221, 0.8817, 0.7366], ["O", 0.2039, 0.7518, 0.9031], ["O", 0.5746, 0.0607, 0.8724], ["Nb", 0.6401, 0.5439, 0.5523]]}, "definitions": "The barrier for holes is the channel's valence edge less the insulator's, and that for electrons is the insulator's conduction edge less the channel's. By our own rule, the glass's valence edge passes over one filled level for every 20 anions, which in oxides usually puts it 0.2 to 0.7 eV under the highest, and with nitrogen can put it further. Its conduction edge passes over up to as many empty levels that are spread over fewer than ten atoms.", "notes_on_the_results": {"why_null": "Most of this design's stacks have no gap, so charge can cross their interfaces and pin the line-up. The mean barriers are left null, as are those of each stack with no gap."}, "run_times": ["r²SCAN and HSE06 on the channel's crystal in our DFT code (8 atoms): 227 s on 16 vCPUs (AMD EPYC).", "melt, quench and vibrations of the glass with PET-MAD, 6 runs (98 atoms): 1,696 to 1,790 s each on 4 vCPUs (Intel Xeon).", "r²SCAN relaxation of the glass in our DFT code, 6 runs (98 atoms): 217 to 749 s each on 16 vCPUs (AMD EPYC, Intel Xeon).", "levels of the glass in our DFT code, once with HSE06 and twice with dielectric-dependent PBE0, 6 runs (98 atoms): 242 to 459 s each on 16 vCPUs (AMD EPYC).", "melt and quench of the insulator on the channel with PET-MAD, 10 runs (223 atoms): 656 to 1,384 s each on 16 vCPUs (AMD EPYC, Intel Xeon).", "r²SCAN relaxation of the stack in our DFT code, 10 runs (223 atoms): 254 to 726 s each on 16 vCPUs (AMD EPYC, Intel Xeon)."]}